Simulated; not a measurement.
{"material": "amorphous SiO₂/largely crystalline HfO₂ with an oxide layer of 75% Ge and 25% B", "family": "dipole layers between amorphous silica and largely crystalline hafnia", "design": {"dopant": "Ge", "codopant": "B", "share": 25}, "added_cations_1e14_per_cm2": {"B": 1.81, "Ge": 5.44}, "method": "Learned potentials made this structure. NEP89 quenched the two films, and PET-MAD relaxed them, and then, with every mass set to 25 u, melted the middle of the stack at 5000 K, held it at 3200 K for 4.5 ps, cooled it to 1400 K in 9 ps and then to 100 K, and relaxed it. r²SCAN at 500 eV (PAW, Γ point, dipole correction) then relaxed it for up to 12 steps, towards 0.12 eV/Å. Atoms tagged 0 stayed where the potentials put them, and those tagged 2 moved as one body. The undoped stacks' and crystalline oxides' values were calculated beforehand in the DFT code, with the same PAW files. A threshold shift is the vacuum step of a blank, which is the same stack with a layer of HfO₂, less this stack's.", "check_against_measurements": "This method missed its check: for six elements, differences between mean shifts were 0.32 V off, where 0.25 was allowed and predicting no change gives 0.44. That supports a large change's direction, and not its size. The other quantities are unchecked. No measured shift was compared for B. No measured shift was compared for Ge.", "limits": "There is no silicon channel, gate metal or fixed charge, and the layer was put at the interface by hand. The potentials have no explicit long-range electrostatics. PET-MAD's energies favour large dipoles more than r²SCAN's do, so it probably exaggerates differences between layers. The slab's free faces can set its gap. The melt's height is fixed by an assumed volume for each oxide, which the added thickness mostly repeats.", "note": "This is one small glass. Its step scatters from glass to glass by 0.6 to 1.2 V, depending on the layer, so only the mean of many is a prediction. A state's shares are as the DFT code divides it among the atoms, and another division would give other shares.", "zero_of_the_shifts": "The blank only adds HfO₂ to HfO₂, which should shift nothing, yet its vacuum step lies 0.26 ± 0.05 V from that of the stack with no layer, for an unknown cause. So the zero of these shifts is unsure by about that much, and those from the blank were mostly more negative than the measured ones. This layer's mean shift is negative from the blank and positive from the stack with no layer, so the calculation doesn't show which way it moves a threshold.", "threshold_shift_of_all_cells_V": {"mean": -0.161, "standard_error": 0.087, "cells": 124, "mean_from_the_stack_with_no_layer": 0.099}, "r2SCAN": {"vacuum_step_hafnia_less_silica_eV": -1.317, "slab_gap_eV": 3.909, "highest_filled_state_shares": {"O": 0.96, "Si": 0.0, "Hf": 0.04, "Ge": 0.0, "B": 0.0}, "lowest_empty_state_shares": {"O": 0.57, "Si": 0.01, "Hf": 0.27, "Ge": 0.14, "B": 0.0}, "threshold_shift_V": 0.088, "largest_force_left_eV_per_angstrom": 0.087, "dopants": {"B": {"effective_coordination_number": 2.99, "oxygen_bond_angstrom": 1.371, "share_of_its_oxygens_on_Si": 0.5, "share_of_its_oxygens_on_Hf": 0.33}, "Ge": {"effective_coordination_number": 3.96, "oxygen_bond_angstrom": 1.752, "share_of_its_oxygens_on_Si": 0.29, "share_of_its_oxygens_on_Hf": 0.62}}, "Si_O_Si_bridges": 40, "oxygens_on_one_Si": 16, "O_O_bonds": 0}, "structure_from_the_learned_potentials": {"cell_angstrom": [10.5, 10.5, 29.0], "elements": "O Si O O Si Si O O O O O Si O Si O Si O O Si O O O O Si Si O Si O Si O Si O O O Si Si O O Si O O O Si O Si O Si Si Si O O O Si Si O O O Si O O O O O O O Si O O O O O O O O O Hf Hf O O O O O O O O Hf O O O O O O O Hf O O O O O O Hf Hf O O O O Hf O Hf Hf O O O Hf Hf O O O O Hf O O O Hf O Hf O O O Hf Hf Hf O Hf O Hf O Hf Hf Hf Hf O O Hf Ge O O Ge O O Ge O O O B Ge O O O O O O Ge Ge B O O", "tags": "10000011001001100010110110111100101010111001000100110000111000100000101021221112222212211222121221111221111112211112122111212222222222111122111111111111111111111111111", "positions_angstrom": [[8.565, 9.162, 9.639], [5.124, 1.172, 6.274], [5.323, 3.706, 8.612], [8.865, 1.651, 5.977], [7.66, 2.62, 6.496], [10.136, 1.412, 6.947], [4.028, 2.811, 11.428], [3.516, 0.502, 10.405], [8.237, 4.099, 6.243], [4.528, 6.225, 8.618], [10.479, 8.553, 12.288], [8.641, 9.618, 8.104], [7.549, 8.554, 5.252], [3.031, 8.825, 17.0], [4.315, 0.496, 12.923], [0.167, 6.698, 8.638], [8.772, 8.165, 7.402], [3.753, 8.69, 9.079], [2.797, 9.927, 9.451], [9.89, 0.076, 7.825], [9.27, 3.962, 10.424], [2.064, 4.017, 11.927], [0.75, 8.021, 7.842], [7.496, 1.092, 11.156], [1.024, 8.04, 11.146], [2.434, 0.303, 8.137], [7.349, 8.68, 10.608], [7.804, 7.688, 11.789], [1.091, 2.717, 11.968], [0.76, 2.281, 10.425], [5.025, 7.752, 8.662], [9.002, 6.321, 5.433], [6.318, 1.914, 10.36], [10.246, 2.674, 7.975], [7.819, 1.018, 14.338], [6.013, 2.256, 8.809], [7.822, 1.36, 12.726], [3.163, 4.462, 7.214], [9.835, 2.589, 9.665], [10.254, 3.197, 12.723], [6.873, 10.098, 11.19], [3.552, 1.296, 5.893], [1.809, 5.321, 6.912], [7.629, 2.451, 15.107], [9.44, 5.14, 6.462], [1.423, 5.681, 8.465], [2.34, 0.419, 6.528], [9.237, 4.339, 12.048], [8.935, 7.883, 5.793], [7.305, 10.165, 7.379], [1.564, 9.308, 10.302], [7.836, 4.254, 12.842], [4.047, 4.688, 8.606], [1.264, 8.144, 6.292], [5.156, 1.198, 7.912], [0.493, 4.634, 6.192], [6.191, 7.941, 9.764], [3.589, 1.291, 11.784], [8.832, 1.401, 10.233], [9.471, 5.82, 7.939], [0.996, 1.225, 6.122], [10.416, 8.448, 5.389], [9.793, 5.827, 12.375], [2.024, 6.709, 6.046], [6.22, 2.295, 5.784], [6.49, 9.203, 6.331], [7.465, 2.416, 8.1], [5.609, 8.139, 7.186], [0.082, 7.118, 10.171], [2.268, 9.375, 6.005], [2.032, 1.48, 12.575], [5.518, 10.246, 5.596], [4.316, 5.046, 23.698], [0.606, 5.86, 17.44], [6.801, 10.294, 21.93], [8.276, 3.295, 23.317], [9.809, 6.896, 18.969], [9.356, 7.955, 17.2], [3.038, 2.65, 17.754], [1.551, 3.291, 21.932], [4.319, 8.543, 23.695], [6.798, 3.296, 21.935], [9.523, 3.303, 21.73], [4.319, 1.544, 23.695], [9.484, 5.028, 15.28], [5.686, 5.046, 22.225], [4.276, 10.297, 21.738], [5.734, 0.805, 17.399], [2.837, 10.126, 18.007], [1.551, 6.791, 21.934], [1.876, 1.539, 23.745], [9.571, 1.547, 23.684], [5.173, 3.8, 17.759], [0.438, 5.042, 22.217], [2.86, 4.95, 19.22], [7.13, 8.546, 23.746], [1.876, 5.039, 23.747], [0.356, 1.27, 20.013], [5.183, 8.566, 19.998], [8.984, 7.855, 14.464], [4.06, 3.174, 19.462], [0.441, 8.541, 22.214], [4.272, 6.797, 21.739], [2.915, 1.436, 19.854], [0.3, 5.353, 19.944], [2.065, 4.333, 15.729], [2.948, 0.336, 14.423], [10.394, 0.067, 17.774], [7.837, 7.28, 16.007], [0.441, 1.541, 22.214], [7.132, 1.544, 23.745], [4.105, 6.594, 14.087], [9.098, 0.202, 14.921], [9.58, 10.327, 19.632], [6.9, 4.669, 18.533], [1.876, 8.543, 23.745], [5.534, 1.701, 19.963], [6.8, 6.794, 21.935], [1.554, 10.292, 21.929], [7.553, 4.366, 14.798], [5.269, 4.6, 14.879], [1.597, 8.462, 16.422], [9.569, 5.047, 23.691], [1.51, 1.392, 18.259], [9.571, 8.543, 23.686], [8.277, 6.793, 23.318], [4.271, 3.3, 21.74], [9.524, 6.796, 21.729], [7.129, 5.044, 23.748], [3.022, 3.29, 23.324], [8.277, 10.293, 23.315], [5.688, 1.544, 22.223], [9.527, 10.295, 21.729], [3.023, 10.291, 23.321], [2.617, 8.294, 20.079], [3.98, 6.916, 19.636], [7.712, 0.044, 19.181], [10.489, 9.688, 15.991], [3.023, 6.791, 23.324], [5.689, 8.545, 22.223], [3.632, 9.936, 19.878], [10.343, 8.534, 19.967], [0.547, 3.149, 18.091], [3.858, 3.541, 16.105], [5.805, 10.069, 16.161], [4.079, 9.583, 15.869], [7.298, 5.409, 16.701], [0.672, 5.384, 15.628], [1.165, 6.567, 14.438], [2.22, 7.171, 11.862], [6.758, 1.386, 18.712], [1.387, 0.598, 15.722], [7.682, 2.854, 18.588], [5.408, 5.094, 19.968], [5.264, 5.94, 14.453], [9.222, 7.438, 12.778], [3.25, 4.524, 9.987], [3.798, 7.594, 17.719], [3.936, 1.889, 15.216], [6.541, 6.469, 14.454], [6.57, 8.6, 16.638], [2.433, 8.994, 13.862], [2.542, 7.288, 13.6], [1.2, 4.628, 18.633], [3.153, 3.818, 11.113], [6.487, 0.112, 14.675], [8.06, 6.159, 19.161]]}, "structure_after_r2SCAN": {"cell_angstrom": [10.5, 10.5, 29.0], "elements": "O Si O O Si Si O O O O O Si O Si O Si O O Si O O O O Si Si O Si O Si O Si O O O Si Si O O Si O O O Si O Si O Si Si Si O O O Si Si O O O Si O O O O O O O Si O O O O O O O O O Hf Hf O O O O O O O O Hf O O O O O O O Hf O O O O O O Hf Hf O O O O Hf O Hf Hf O O O Hf Hf O O O O Hf O O O Hf O Hf O O O Hf Hf Hf O Hf O Hf O Hf Hf Hf Hf O O Hf Ge O O Ge O O Ge O O O B Ge O O O O O O Ge Ge B O O", "tags": "10000011001001100010110110111100101010111001000100110000111000100000101021221112222212211222121221111221111112211112122111212222222222111122111111111111111111111111111", "positions_angstrom": [[8.56, 9.174, 9.64], [5.124, 1.172, 6.274], [5.323, 3.706, 8.612], [8.865, 1.651, 5.977], [7.66, 2.62, 6.496], [10.136, 1.412, 6.947], [4.023, 2.846, 11.456], [3.526, 0.554, 10.344], [8.237, 4.099, 6.243], [4.528, 6.225, 8.618], [10.446, 8.578, 12.249], [8.641, 9.618, 8.104], [7.549, 8.554, 5.252], [2.817, 8.842, 16.793], [4.242, 0.467, 12.856], [0.167, 6.698, 8.638], [8.772, 8.165, 7.402], [3.753, 8.69, 9.079], [2.806, 9.936, 9.443], [9.89, 0.076, 7.825], [9.224, 3.984, 10.362], [2.054, 4.051, 11.929], [0.75, 8.021, 7.842], [7.476, 1.11, 11.124], [0.98, 8.075, 11.093], [2.434, 0.303, 8.137], [7.334, 8.699, 10.595], [7.776, 7.726, 11.792], [1.057, 2.772, 11.92], [0.744, 2.348, 10.38], [5.025, 7.752, 8.662], [9.002, 6.321, 5.433], [6.295, 1.938, 10.356], [10.246, 2.674, 7.975], [7.634, 1.059, 14.272], [6.013, 2.256, 8.809], [7.754, 1.415, 12.682], [3.163, 4.462, 7.214], [9.811, 2.609, 9.637], [10.212, 3.242, 12.667], [6.849, 10.122, 11.154], [3.552, 1.296, 5.893], [1.809, 5.321, 6.912], [7.442, 2.48, 15.053], [9.44, 5.14, 6.462], [1.423, 5.681, 8.465], [2.34, 0.419, 6.528], [9.172, 4.357, 11.981], [8.935, 7.883, 5.793], [7.305, 10.165, 7.379], [1.552, 9.35, 10.287], [7.75, 4.241, 12.725], [4.047, 4.688, 8.606], [1.264, 8.144, 6.292], [5.156, 1.198, 7.912], [0.493, 4.634, 6.192], [6.186, 7.943, 9.76], [3.573, 1.318, 11.734], [8.822, 1.415, 10.221], [9.471, 5.82, 7.939], [0.996, 1.225, 6.122], [10.416, 8.448, 5.389], [9.716, 5.842, 12.318], [2.024, 6.709, 6.046], [6.22, 2.295, 5.784], [6.49, 9.203, 6.331], [7.465, 2.416, 8.1], [5.609, 8.139, 7.186], [0.019, 7.155, 10.145], [2.268, 9.375, 6.005], [1.979, 1.503, 12.478], [5.518, 10.246, 5.596], [3.996, 5.092, 23.471], [0.358, 5.923, 17.266], [6.48, 10.341, 21.703], [7.955, 3.341, 23.09], [9.506, 6.923, 18.88], [9.105, 7.987, 17.119], [2.797, 2.68, 17.54], [1.23, 3.338, 21.704], [3.998, 8.59, 23.468], [6.477, 3.342, 21.708], [9.202, 3.35, 21.503], [3.998, 1.591, 23.468], [9.301, 5.089, 15.118], [5.365, 5.092, 21.998], [3.955, 10.343, 21.511], [5.45, 0.819, 17.228], [2.598, 10.158, 17.771], [1.23, 6.838, 21.707], [1.556, 1.586, 23.518], [9.25, 1.593, 23.456], [4.925, 3.858, 17.566], [0.116, 5.088, 21.99], [2.578, 4.992, 19.025], [6.81, 8.592, 23.519], [1.555, 5.086, 23.52], [0.056, 1.325, 19.791], [4.942, 8.6, 19.785], [8.94, 7.918, 14.431], [3.777, 3.22, 19.25], [0.12, 8.587, 21.987], [3.951, 6.843, 21.512], [2.633, 1.476, 19.641], [-0.0, 5.345, 19.748], [1.866, 4.386, 15.563], [2.756, 0.335, 14.262], [10.209, 0.052, 17.581], [7.649, 7.299, 15.881], [0.12, 1.587, 21.987], [6.81, 1.59, 23.518], [4.004, 6.621, 13.954], [8.873, 0.218, 14.856], [9.326, 10.358, 19.4], [6.635, 4.703, 18.364], [1.556, 8.589, 23.518], [5.245, 1.718, 19.745], [6.479, 6.841, 21.708], [1.232, 10.338, 21.702], [7.396, 4.375, 14.665], [5.127, 4.608, 14.709], [1.399, 8.442, 16.213], [9.248, 5.093, 23.464], [1.251, 1.43, 18.063], [9.25, 8.589, 23.459], [7.956, 6.839, 23.091], [3.95, 3.346, 21.513], [9.203, 6.842, 21.502], [6.808, 5.091, 23.521], [2.701, 3.337, 23.097], [7.956, 10.339, 23.088], [5.367, 1.59, 21.996], [9.206, 10.342, 21.502], [2.702, 10.337, 23.094], [2.384, 8.362, 19.836], [3.721, 6.955, 19.423], [7.46, 0.073, 18.931], [10.27, 9.638, 15.809], [2.702, 6.837, 23.097], [5.368, 8.591, 21.996], [3.425, 9.989, 19.622], [10.101, 8.581, 19.796], [0.302, 3.189, 17.866], [3.652, 3.569, 15.912], [5.588, 10.085, 15.995], [3.883, 9.592, 15.69], [7.105, 5.427, 16.55], [0.487, 5.448, 15.469], [1.026, 6.597, 14.269], [2.157, 7.143, 11.741], [6.492, 1.419, 18.515], [1.138, 0.554, 15.453], [7.41, 2.889, 18.411], [5.117, 5.135, 19.764], [5.148, 5.946, 14.294], [9.202, 7.456, 12.752], [3.243, 4.527, 9.981], [3.594, 7.619, 17.51], [3.717, 1.91, 15.054], [6.428, 6.473, 14.287], [6.359, 8.617, 16.46], [2.34, 8.986, 13.678], [2.443, 7.285, 13.473], [0.929, 4.671, 18.429], [3.149, 3.846, 11.12], [6.292, 0.161, 14.54], [7.739, 6.225, 19.011]]}, "run_times": ["melt and quench of 2 cells with the learned potential PET-MAD, 64 runs (167 atoms): 2,628 to 5,734 s each on 4 vCPUs (AMD EPYC, Intel Xeon).", "r²SCAN relaxation, 127 runs (167 atoms): 89 to 947 s each on 16 vCPUs (AMD EPYC, Intel Xeon).", "HSE06 single point, 4 runs (167 atoms): 550 to 1,149 s each on 16 vCPUs (AMD EPYC, Intel Xeon)."]}